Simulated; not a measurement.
{"formula": "EuAm3V4O16", "space_group": "P-4m2", "property": "electric field gradients and quadrupole couplings", "method": {"name": "r²SCAN", "program": "dft", "known_error": "In our tests on 74 crystals, none a known magnet or with a U, 83 quadrupole couplings lay typically 10% from the measured ones, but small ones can be far off, and in four salts with nearly degenerate d orbitals Fe's Mössbauer splittings were mostly 1.6 to 3 times too large."}, "notes": ["The gradients are for atoms at rest. Vzz is the tensor's principal value of largest size. A coupling is the size of eQVzz/h, for the isotope's tabulated quadrupole moment Q (Stone, IAEA, INDC(NDS)-0833, 2021). A site's number counts its element's sites in the structure's order.", "Spin–orbit coupling is left out, which can move the gradients at and beside Eu and Am. In our tests it moved some heavy elements' by next to nothing, and Bi's in Bi₂Se₃ by over half.", "The remaining notes are on the crystal's structure and ground state.", "Nearly all the compounds of Am from which the hull is built are copies of like elements' compounds, so a missing competing phase is likelier than usual.", "r²SCAN puts Eu's filled 4f levels too high, which narrows the gap of a compound of divalent Eu or closes it, and its volume can be 5% too small. It also binds trivalent Eu too weakly, by about 0.6 eV for each Eu atom beyond its usual error, in our test against measurement.", "A partly filled 5f shell has several states in r²SCAN, and a calculation can end in one that is up to 0.1 eV per atom above the lowest, with another gap and another ranking of the magnetic orders. In our tests against measurement, r²SCAN bound trivalent americium too weakly, by about 0.8 eV for each Am atom, and tetravalent by 0.4. So it can make americium divalent where it really isn't.", "The ground state's moments on americium are the spins alone, without the orbital moments that spin–orbit coupling brings. In trivalent americium, the usual kind, the orbital moment cancels the spin, so americium may really have no moment.", "r²SCAN puts the filled 5f levels of americium too high and the empty ones too low, which can close a gap, and then makes its magnetic order unreliable.", "Without a U, r²SCAN can turn an insulating oxide or halide with moments into a metal.", "r²SCAN can give a metal moments that are too large, or that the real one lacks, and can choose the wrong order."], "caution": "Some of these results are doubtful; see the notes after them.", "values": {"sites": {"Eu": {"Vzz_1e21_V_per_m2": null}, "Am1": {"Vzz_1e21_V_per_m2": null}, "Am2": {"Vzz_1e21_V_per_m2": null}, "V1": {"Vzz_1e21_V_per_m2": -4.19, "asymmetry": 0.12, "Vzz_axis": "along c", "isotope": "51V", "quadrupole_coupling_size_MHz": 5.27, "highest_NQR_line_MHz": 1.13}, "V2": {"Vzz_1e21_V_per_m2": -3.19, "asymmetry": 0.0, "Vzz_axis": "along c", "isotope": "51V", "quadrupole_coupling_size_MHz": 4.02, "highest_NQR_line_MHz": 0.861}, "V3": {"Vzz_1e21_V_per_m2": -4.3, "asymmetry": 0.1, "Vzz_axis": "along c", "isotope": "51V", "quadrupole_coupling_size_MHz": 5.41, "highest_NQR_line_MHz": 1.16}, "O1": {"Vzz_1e21_V_per_m2": 2.62, "asymmetry": 0.37, "isotope": "17O", "quadrupole_coupling_size_MHz": 1.62, "highest_NQR_line_MHz": 0.473}, "O2": {"Vzz_1e21_V_per_m2": 1.65, "asymmetry": 0.68, "isotope": "17O", "quadrupole_coupling_size_MHz": 1.02, "highest_NQR_line_MHz": 0.284}, "O3": {"Vzz_1e21_V_per_m2": 2.55, "asymmetry": 0.68, "isotope": "17O", "quadrupole_coupling_size_MHz": 1.58, "highest_NQR_line_MHz": 0.44}, "O4": {"Vzz_1e21_V_per_m2": 1.96, "asymmetry": 0.6, "isotope": "17O", "quadrupole_coupling_size_MHz": 1.22, "highest_NQR_line_MHz": 0.344}}}, "structure": {"cell": {"a": 7.28, "c": 6.417}, "sites": [["Eu", "1a", 0, 0, 0], ["Am", "1c", 0.5, 0.5, 0.5], ["Am", "2g", 0, 0.5, 0.2585], ["V", "1b", 0.5, 0.5, 0], ["V", "1d", 0, 0, 0.5], ["V", "2g", 0, 0.5, 0.7537], ["O", "4j", 0.1833, 0, 0.6672], ["O", "4j", 0.32, 0, 0.0784], ["O", "4k", 0.1826, 0.5, 0.5821], ["O", "4k", 0.3186, 0.5, 0.1698]], "relaxed_in": "r²SCAN", "starting_structure": "a guess, made by putting other elements into another crystal's structure, with its cell estimated from like compounds, by learned potentials and a fit to DFT's volumes"}, "ground_state": {"method": "r²SCAN", "program": "dft", "energy_above_hull_meV_per_atom": 4, "magnetic_order": "ferrimagnetic", "kind_of_order_is_decided_in_this_method": false}, "notes_on_the_results": {"notes": ["In 10²¹ V/m², Vzz comes out as +7.95 (asymmetry 0.71) at Eu. That isn't given as a value, since the f shell isn't half full, and this calculation can't be relied on for which of its orbitals are filled.", "In 10²¹ V/m², Vzz comes out as −20.9 (asymmetry 0.95) at Am1 and +28.4 (asymmetry 0.99) at Am2. That isn't given as a value, since the f shell may be partly filled, and this calculation can't be relied on for which of its orbitals are filled.", "By Löwdin's projections, V1's d orbitals hold 3.27 electrons, and dxy + dx²−y² − (dxz + dyz)/2 − dz² is −0.02, with z along the axis of Vzz; V2's d orbitals hold 3.27 electrons, and dxy + dx²−y² − (dxz + dyz)/2 − dz² is −0.01, with z along the axis of Vzz; V3's d orbitals hold 3.27 electrons, and dxy + dx²−y² − (dxz + dyz)/2 − dz² is −0.02, with z along the axis of Vzz. These counts move charge from anions to cations, so they compare only between sites with like neighbours, and to about 0.03 electron. A positive imbalance makes Vzz more positive, but uneven p orbitals, which aren't counted, often outweigh it.", "At O1, O2, O3 and O4, a coarser mesh of k-points may change the gradient by up to a quarter, or by 0.04 × 10²¹ V/m² where it is small.", "The gradients are those of the magnetic state, whose order, uneven filling of the orbitals or slight distortion can give a site a gradient or an asymmetry that the structure's symmetry forbids. Where it makes a site's atoms differ, the largest is given. Vzz runs from −4.30 to −3.94 at V3, from +21.2 to +28.4 at Am2, from +2.51 to +2.62 at O1, from +2.01 to +2.55 at O3 and from +1.87 to +1.96 at O4. An NQR line leaves out the hyperfine field of that order, which would split it.", "Where the asymmetry is near 1, Vzz's sign and axis say little.", "The remaining notes are on the crystal's structure and ground state.", "Its Eu has a moment of about 6 μB, which marks it as trivalent, or nearly so. The real trivalent ion has no moment in its ground state, since its orbital moment, which is left out here, cancels its spin. r²SCAN also puts its one empty majority-spin 4f level at or just above the Fermi level, which closes any real gap or makes it far too narrow.", "The magnetic order is undecided, since the lowest states are too close to rank with confidence.", "A distortion to a lower symmetry shifts atoms by up to 0.06 Å, which is averaged out in the structure that is given."]}, "run_times": {"this_property": ["r²SCAN single point with electric field gradients, 2 runs (24 atoms, spin-polarised): 6.0 min (250 k-points) and 8.8 min (560 k-points) on 16 vCPUs (Intel Xeon).", "r²SCAN single point (24 atoms, 250 k-points, spin-polarised): 3.6 min on 16 vCPUs (Intel Xeon).", "Together these used 4.9 vCPU-hours."]}}